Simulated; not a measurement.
{"series": "Capture at the levels of Al_Hf–Ta_Hf in Hf₀.₅Zr₀.₅O₂ in hafnia's polar orthorhombic form, with Hf and Zr in alternate (001) planes", "what_changes": "the charge", "about": "These values are gathered from the members' own records, and the series may have further members that aren't given here. A pair of members is compared in the methods that have both. The methods disagree on it if two put it in opposite orders, each by more than any stated margin, and it's otherwise too close to tell if one is within that margin. Signs are counted likewise. A percentage is null where the mean size is within the margin. Agreement between methods doesn't show that they're right.", "quantities": [{"quantity": "the level above the valence band, in eV", "methods_and_checks": ["DFT, in supercells of 120 to 224 sites, with the screened hybrid HSE06, r²SCAN with 1/ε∞ of exact exchange (DD-r²SCAN), the middle-range hybrid HISS and plain r²SCAN. Each has its own band edges and its own curves, along the line between the two charges' minima. A small v is a vacancy. HSE06's levels passed their lab check, missing 55 measured ones, mostly in Si, Ge and GaN, by 0.13 eV on average (10% of the gap), while HISS's and r²SCAN's failed it. HSE06's differences within a host missed by 0.14 eV, nearly their own mean size, its only three in oxides were about 0.4 eV too shallow, and no gate oxide or silicon nitride was checked."], "members": [{"member": "(+2/+1)", "note": "Its own record has further notes. It's outside the gap in r²SCAN. The search for starts, in HSE06 or r²SCAN, met a state well under its own lowest Al_Hf–Ta_Hf(+2), at this charge or another, in which the host had rearranged further or another defect had formed. That state wasn't taken as a start.", "HSE06": 0.41, "DD-r²SCAN": 0.82, "HISS": 0.91, "r²SCAN": -0.25}, {"member": "(+1/0)", "HSE06": 0.91, "DD-r²SCAN": 1.33, "HISS": 1.46, "r²SCAN": 0.26}, {"member": "(0/-1)", "HSE06": 4.95, "DD-r²SCAN": 5.29, "HISS": 5.48, "r²SCAN": 4.22}, {"member": "(-2/-3)", "note": "-3 is never the stable charge. Its own record has further notes. It's outside the gap in r²SCAN.", "HSE06": 5.31, "DD-r²SCAN": 5.83, "HISS": 6.2, "r²SCAN": 4.51}], "agreement": {"margin": 0.03, "all methods": {"on_each_pair's_order": {"agree": 6, "disagree": 0}}, "DD-r²SCAN against HSE06": {"on_each_member's_sign": {"agree": 4, "disagree": 0}, "on_each_pair's_order": {"agree": 6, "disagree": 0}, "mean_difference": 0.423, "mean_absolute_difference_as_percent_of_the_mean_size": 14.6, "mean_absolute_difference_in_changes_between_members_as_percent_of_their_mean_size": 2.9}, "HISS against HSE06": {"on_each_member's_sign": {"agree": 4, "disagree": 0}, "on_each_pair's_order": {"agree": 6, "disagree": 0}, "mean_difference": 0.618, "mean_absolute_difference_as_percent_of_the_mean_size": 21.3, "mean_absolute_difference_in_changes_between_members_as_percent_of_their_mean_size": 6.4}, "r²SCAN against HSE06": {"on_each_pair's_order": {"agree": 6, "disagree": 0}, "mean_difference": -0.71, "mean_absolute_difference_as_percent_of_the_mean_size": 24.5, "mean_absolute_difference_in_changes_between_members_as_percent_of_their_mean_size": 2.8}}}, {"quantity": "the mean of the two charges' relaxation energies, in eV", "methods_and_checks": ["DFT, in supercells of 120 to 224 sites, with the screened hybrid HSE06, r²SCAN with 1/ε∞ of exact exchange (DD-r²SCAN), the middle-range hybrid HISS and plain r²SCAN. Each has its own band edges and its own curves, along the line between the two charges' minima. A small v is a vacancy. These missed their lab check: 20 in HSE06, mostly in GaN, were too large by 0.17 eV on average (53% of their mean), as an offset and not a factor, though changes within a host were good to 28%."], "members": [{"member": "(+2/+1)", "note": "Its own record has further notes. HSE06's, DD-r²SCAN's and r²SCAN's rest on an extended curve.", "HSE06": 1.21, "DD-r²SCAN": 1.31, "HISS": 1.44}, {"member": "(+1/0)", "note": "HSE06's, DD-r²SCAN's and r²SCAN's rest on an extended curve.", "HSE06": 1.4, "DD-r²SCAN": 1.49, "HISS": 1.6, "r²SCAN": 1.14}, {"member": "(0/-1)", "note": "r²SCAN's rests on an extended curve.", "HSE06": 0.89, "DD-r²SCAN": 0.95, "HISS": 1.02, "r²SCAN": 0.75}, {"member": "(-2/-3)", "note": "-3 is never the stable charge. Its own record has further notes. HSE06's, DD-r²SCAN's, HISS's and r²SCAN's rest on an extended curve.", "HSE06": 1.32, "DD-r²SCAN": 1.21, "HISS": 1.28, "r²SCAN": 1.16}]}, {"quantity": "the classical barrier to capturing an electron, in eV, where the level is in the gap and the curves give one under 2.5", "methods_and_checks": ["DFT, in supercells of 120 to 224 sites, with the screened hybrid HSE06, r²SCAN with 1/ε∞ of exact exchange (DD-r²SCAN), the middle-range hybrid HISS and plain r²SCAN. Each has its own band edges and its own curves, along the line between the two charges' minima. A small v is a vacancy. These missed their lab check: half of 16 in HSE06 were 0.12 to 2.3 eV where the measured activation energy is under 0.09, so a high one doesn't show that the real capture is slow."], "members": [{"member": "(+2/+1)", "note": "Its own record has further notes. HSE06's is over 2.5."}, {"member": "(+1/0)"}, {"member": "(0/-1)", "note": "DD-r²SCAN's and r²SCAN's rest on an extended curve.", "HSE06": 0.01, "DD-r²SCAN": 0.01, "HISS": 0.0, "r²SCAN": 0.08}, {"member": "(-2/-3)", "note": "-3 is never the stable charge. Its own record has further notes. HSE06's and DD-r²SCAN's rest on an extended curve."}]}, {"quantity": "the classical barrier to capturing a hole, in eV, where the level is in the gap and the curves give one under 2.5", "methods_and_checks": ["DFT, in supercells of 120 to 224 sites, with the screened hybrid HSE06, r²SCAN with 1/ε∞ of exact exchange (DD-r²SCAN), the middle-range hybrid HISS and plain r²SCAN. Each has its own band edges and its own curves, along the line between the two charges' minima. A small v is a vacancy. These missed their lab check: half of 16 in HSE06 were 0.12 to 2.3 eV where the measured activation energy is under 0.09, so a high one doesn't show that the real capture is slow."], "members": [{"member": "(+2/+1)", "note": "Its own record has further notes. DD-r²SCAN's rests on an extended curve.", "DD-r²SCAN": 0.04, "HISS": 0.05}, {"member": "(+1/0)", "note": "HSE06's, DD-r²SCAN's and r²SCAN's rest on an extended curve.", "HSE06": 0.03, "DD-r²SCAN": 0.0, "HISS": 0.0}, {"member": "(0/-1)", "note": "HSE06's is over 2.5."}, {"member": "(-2/-3)", "note": "-3 is never the stable charge. Its own record has further notes. HSE06's is over 2.5."}]}]}